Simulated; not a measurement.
{"conductor": "ZrN (rock salt)", "boundary": "Σ3 (110)/(114)[1-10] asymmetric tilt boundary", "disorientation_deg": 60.0, "series": ["The resistance of grain boundaries in ZrN (rock salt): the misorientation of the (111) twin, on other planes through [1-10]", "The resistance of the Σ3 (110)/(114)[1-10] asymmetric tilt boundary in cubic conductors"], "method": "Landauer transmission at zero bias between two semi-infinite perfect crystals, from plane-wave PAW DFT in our DFT code, in r²SCAN, PBEsol and LAK (the meta-GGA of Lebeda, Aschebrock and Kümmel), all on one structure. The junction's potential comes from a slab of 184 atoms, with about 15 Å or more of each crystal, k-points that span 57 Å or more, Fermi–Dirac occupations at 300 K and no search for lower electronic states. Each crystal's potential comes from a bulk run of its own. The plane waves fade out smoothly around 510 eV in r²SCAN, 480 eV in PBEsol and 570 eV in LAK. The conductance per area, G, is averaged over the electrons' energies at 300 K, with the atoms at rest, and is summed over 300 inequivalent k-points in r²SCAN, which the program refined. With G₁ and G₂ the perfect crystals' ballistic conductances, the specific resistance is 1/G − (1/G₁ + 1/G₂)/2, a formula that takes the arriving electrons' directions to be randomised. 1 fΩ m² is 10⁻¹⁵ Ω m². In r²SCAN, PBEsol and LAK we left out the program's second self-consistent run, at 300 K and on refined k-points.", "structure_found_by": "The clean boundary is flat, ordered and at 0 K. 4,583 trials on interatomic potentials, ranked by the learned potential PET-MAD, proposed its forms, at the crystal's own composition. r²SCAN relaxed the best in a periodic bicrystal, whose boundaries are about 14 Å apart, and this is the lowest that ended soundly, or the simplest that ties with it. It was then set between two perfect crystals at r²SCAN's lattice, which were held at the offset of that bicrystal's grains, and r²SCAN relaxed the 21 Å between them again, in a slab with about 7 Å or more of each.", "tests": "On 15 ordered grain boundaries in 11 conductors, 25 Å of each crystal in the slab changed the resistance by at most 0.5%. Relaxing a region about 10 Å thicker around each of those boundaries changed its resistance by at most 2%. As a second code, SIESTA with TBtrans repeated 200 of our smaller ordered boundaries in PBEsol, on the same structures and by the same formula. Of those, 95 had a guest, and 183 were drawn at random. It gave no result on 2 more. Our DFT code's whole resistance differed from SIESTA's by a median 1.3%, and by at most 20%.", "lab_check": "We found no usable measurement of the resistance of a boundary or fault in such a compound. On elemental metals' clean boundaries this method missed its lab check, as in earlier studies, since real polycrystals resisted up to several times as much.", "doubts": ["Some of these results are doubtful; see the notes after them."], "results": {"r²SCAN": {"specific_resistance_fOhm_m2": 1.53, "conductance_per_fOhm_m2": 0.4125, "perfect_crystal's_ballistic_conductance_per_fOhm_m2": {"lower grain": 1.14, "upper grain": 1.09}, "percent_of_channels_reflected": {"lower grain": 63.7, "upper grain": 62.3}, "percent_that_must_reflect_for_want_of_a_channel_at_the_same_wavevector_of_this_cell": {"lower grain": 14.0, "upper grain": 11.0}, "program's_estimate_of_the_k_sum's_error_in_the_conductance_percent": 0.7}, "PBEsol": {"specific_resistance_fOhm_m2": 1.41, "conductance_per_fOhm_m2": 0.4334, "perfect_crystal's_ballistic_conductance_per_fOhm_m2": {"lower grain": 1.14, "upper grain": 1.09}, "percent_of_channels_reflected": {"lower grain": 61.9, "upper grain": 60.3}, "percent_that_must_reflect_for_want_of_a_channel_at_the_same_wavevector_of_this_cell": {"lower grain": 15.0, "upper grain": 11.0}, "program's_estimate_of_the_k_sum's_error_in_the_conductance_percent": 0.7}, "LAK": {"specific_resistance_fOhm_m2": 1.59, "conductance_per_fOhm_m2": 0.4016, "perfect_crystal's_ballistic_conductance_per_fOhm_m2": {"lower grain": 1.14, "upper grain": 1.09}, "percent_of_channels_reflected": {"lower grain": 64.6, "upper grain": 63.2}, "percent_that_must_reflect_for_want_of_a_channel_at_the_same_wavevector_of_this_cell": {"lower grain": 14.0, "upper grain": 11.0}, "program's_estimate_of_the_k_sum's_error_in_the_conductance_percent": 0.7}}, "range_across_methods_as_percent_of_their_mean": 12.0, "resistivity_that_one_such_boundary_across_a_line_every_10_nm_would_add_uOhm_cm": {"r²SCAN": 15.3, "PBEsol": 14.1, "LAK": 15.9}, "copper_calculated_likewise": {"boundary": "Σ5 (210)[001] symmetric tilt boundary", "specific_resistance_fOhm_m2": {"r²SCAN": 0.142, "PBEsol": 0.14, "LAK": 0.146}, "this_boundary's_over_that": {"r²SCAN": 11, "PBEsol": 10, "LAK": 11}}, "the_boundary": {"about": "In r²SCAN, for the clean boundary in the periodic bicrystal. A bond joins unlike atoms within 2.87 Å. An atom is disturbed if its neighbours lie, as a root mean square, over a tenth of the shortest bond from their places in either grain.", "lattice_constants_A": [4.586, 4.586, 4.586], "energy_J_m2": 1.294, "excess_volume_A3_per_A2": 0.55, "repeat's_area_A2": 44.6, "the_boundary's_plane_is": "no mirror or glide plane", "disturbed_atoms_per_nm2": 49.3, "net_bonds_missing_per_nm2": 13.4, "shortest_distances_A": {"bicrystal": {"N–N": 2.81, "N–Zr": 2.12, "Zr–Zr": 3.08}, "bulk": {"N–N": 3.24, "N–Zr": 2.29, "Zr–Zr": 3.24}}}, "its_electrons": {"method": "r²SCAN", "percent_reflected_at_0.15_eV_below_the_Fermi_level_at_it_and_0.15_eV_above": [64, 63, 62], "least_and_most_Bader_charge_e": {"between_the_crystals": {"N": [-1.99, -1.78], "Zr": [1.47, 2.12]}, "in_the_lower_crystal": {"N": -1.98, "Zr": 1.97}}}, "structure": {"repeat_in_the_plane_A": [[3.2427, 0.0, 0.0], [0.0, 13.7577, 0.0]], "lower_crystal": {"fills_the_heights_below_A": 3.99, "vectors_A": [[-3.2427, 0.0, 0.0], [0.0, -4.5859, 0.0], [1.6214, 2.2929, 1.6214]], "atoms_A": [["Zr", 0.811, 12.611, 3.179], ["N", 0.811, 10.318, 6.422]]}, "atoms_between_A": [["N", 2.432, 8.028, 4.798], ["N", 2.432, 3.435, 4.796], ["N", 2.432, 12.611, 4.81], ["Zr", 2.432, 1.142, 4.821], ["Zr", 2.432, 10.322, 4.825], ["Zr", 2.432, 5.731, 4.815], ["N", 0.811, 10.313, 6.422], ["N", 0.811, 5.727, 6.429], ["N", 0.811, 1.151, 6.436], ["Zr", 0.811, 3.437, 6.386], ["Zr", 0.811, 12.613, 6.435], ["Zr", 0.811, 8.022, 6.399], ["N", 2.432, 3.433, 8.027], ["Zr", 2.432, 1.147, 8.056], ["Zr", 2.432, 5.721, 8.03], ["N", 2.432, 8.018, 8.049], ["N", 2.432, 12.619, 8.057], ["Zr", 2.432, 10.326, 8.041], ["N", 0.811, 5.711, 9.646], ["Zr", 0.811, 12.619, 9.666], ["Zr", 0.811, 7.986, 9.677], ["N", 0.811, 10.299, 9.678], ["N", 0.811, 1.173, 9.699], ["Zr", 0.811, 3.468, 9.713], ["N", 2.432, 3.425, 11.141], ["N", 2.432, 8.028, 11.249], ["Zr", 2.432, 10.272, 11.276], ["N", 2.432, 12.606, 11.302], ["Zr", 2.432, 5.702, 11.313], ["Zr", 2.432, 1.27, 11.336], ["N", 0.811, 10.271, 12.84], ["N", 0.811, 1.059, 12.903], ["Zr", 0.811, 7.911, 12.919], ["Zr", 0.811, 12.571, 12.93], ["N", 2.432, 6.271, 13.49], ["Zr", 0.811, 4.686, 14.038], ["Zr", 2.432, 1.272, 14.413], ["N", 2.432, 12.546, 14.441], ["Zr", 2.432, 10.188, 14.504], ["N", 2.432, 3.38, 14.605], ["N", 0.811, 8.604, 15.121], ["Zr", 2.432, 7.068, 15.572], ["Zr", 0.811, 12.485, 16.068], ["N", 0.811, 5.531, 16.091], ["N", 2.432, 10.914, 16.73], ["Zr", 2.432, 3.979, 16.737], ["Zr", 0.811, 9.411, 17.205], ["N", 0.811, 2.589, 17.347], ["N", 2.432, 7.896, 17.755], ["Zr", 2.432, 1.048, 17.779], ["N", 0.811, 13.253, 18.302], ["Zr", 0.811, 6.347, 18.319], ["Zr", 2.432, 11.751, 18.806], ["N", 2.432, 4.827, 18.873], ["N", 0.811, 10.207, 19.368], ["Zr", 0.811, 3.326, 19.458], ["N", 2.432, 1.779, 19.934], ["Zr", 2.432, 8.652, 19.944], ["Zr", 0.811, 0.258, 20.485], ["N", 0.811, 7.134, 20.467], ["N", 2.432, 12.481, 20.991], ["Zr", 2.432, 5.62, 21.022], ["N", 0.811, 4.097, 21.607], ["Zr", 0.811, 10.959, 21.566], ["N", 2.432, 9.431, 22.082], ["Zr", 2.432, 2.546, 22.121], ["N", 0.811, 1.018, 22.645], ["Zr", 0.811, 7.915, 22.632], ["N", 2.432, 6.38, 23.19], ["Zr", 2.432, 13.252, 23.182], ["N", 0.811, 11.73, 23.737], ["Zr", 0.811, 4.845, 23.739], ["N", 2.432, 3.321, 24.273], ["Zr", 2.432, 10.192, 24.233]], "upper_crystal": {"fills_the_heights_above_A": 24.536, "vectors_A": [[3.2427, 0.0, 0.0], [0.0, 13.7577, 0.0], [-1.6214, 5.3502, 0.5405]], "atoms_A": [["Zr", 2.432, 5.611, 21.023], ["N", 2.432, 3.318, 24.266]]}}, "notes_on_the_results": {"doubts": ["In the transmission's longer slab r²SCAN leaves a force of 0.31 eV/Å on a relaxed atom."]}, "run_times": ["r²SCAN relaxation between two leads, in our DFT code (124 atoms): 166 s on 32 vCPUs (Intel Xeon).", "r²SCAN transmission in our DFT code (184 atoms): 103 s on one H100.", "PBEsol transmission in our DFT code (184 atoms): 96 s on one H100.", "LAK transmission in our DFT code (184 atoms): 130 s on one H100."]}